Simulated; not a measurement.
{"formula": "Ir3Se8", "space_group": "R-3", "property": "dilute substitutional solute", "of": {"solute": "N", "on_the_site_of": "Se"}, "method": {"name": "r²SCAN supercell, relaxed in a fixed cell and corrected for its strain", "program": "dft", "known_error": "In pure non-magnetic metals, plain r²SCAN missed 22 measured heats of solution by 0.13 eV on average and up to 0.5, 32 changes of volume by 0.6 Å³ and up to 3.8, with transition metals' the worst, and 18 bindings with a vacancy by 0.07 eV and up to 0.2, and all three heats at saturation were 0.3 to 0.7 eV too high; no compound was checked."}, "notes": ["One atom of N took the place of one of Se in a supercell of 77 atoms that repeats every 10.4 Å, and the atoms were relaxed in the fixed cell. Each of two unlike sites was calculated.", "An element's sites are numbered in the order in which the structure lists them.", "The values leave out spin–orbit coupling."], "structure": {"cell": {"a": 8.519, "c": 10.394}, "sites": [["Ir", "9d", 0.5, 0, 0.5], ["Se", "6c", 0, 0, 0.1264], ["Se", "18f", 0.0101, 0.2571, 0.3733]], "relaxed_in": "r²SCAN", "starting_structure": "a calculated one from the Materials Project"}, "values": {"replaces": "Se", "site": ["Se", "18f", 0.0101, 0.2571, 0.3733], "heat_of_solution_from_its_element_eV": 2.74, "chemical_potential_of_the_replaced_atom_for_that_heat_from_its_element_eV": -0.08, "heat_of_solution_at_saturation_eV": 2.74, "change_of_volume_Å3_per_solute_atom": -11.0}, "ground_state": {"method": "r²SCAN", "program": "dft", "energy_above_hull_meV_per_atom": 0, "magnetic_order": "none"}, "notes_on_the_results": {"notes": ["Its heat of solution on Se2 is 2.74 eV, counted from N₂ molecules. That is for the growth of the host that favours the solute most, with a chemical potential, counted from the element at 0 K, of −0.08 eV for Se, in equilibrium with solid IrSe₂ from the Materials Project. The heat would be 2.83 eV on Se1. None of the compounds of N that were calculated would form first in that growth, so the heat at saturation is the same. The higher the heat at saturation, the less dissolves there. The other elements' sites weren't calculated, and may be cheaper.", "With the N on Se2, relaxing moves the nearest atoms: 1 Se by 0.33 Å inwards; 2 Ir by 0.16 Å inwards on average. The N ends 0.38 Å off the site, and as nearest neighbours has 1 Se at 1.92 Å and 2 Ir at 2.25 Å. By the cell's stress and the host's bulk modulus, each atom of N would shrink the crystal by 11.0 Å³, or 56% of a mean atom's volume. For the fixed cell's strain, 0.02 eV has been taken off its energy there. This state has no moments, and no run started with one on the solute.", "On Se1 the N would change the volume by −15.0 Å³, and has 1 Se at 2.03 Å and 3 Ir at 2.43 Å.", "No site between the atoms was calculated. Each cell was relaxed again after the N had been pushed 0.3 Å off its place, so that no symmetry could hold it. That gained no more than 0.02 eV. A lower form may still have been missed. Zero-point motion and the entropy of vibrations are left out."]}, "run_times": {"this_property": ["Choice of a supercell: 2 s on 16 vCPUs (Intel Xeon).", "r²SCAN single point, 7 runs: from 10 s (11 atoms, 784 k-points) to 5.8 min (77 atoms, 112 k-points) on 16 vCPUs, summing to 19 min.", "r²SCAN relaxation in a fixed cell, 6 runs (77 atoms, 3×3×3 k-mesh): from 2.1 min to 15 min (both of those: 7 steps) on 16 vCPUs, summing to 35 min.", "Together these used 14 vCPU-hours.", "Its runs, timed or not, include those on the perfect crystal, but not any shared ones behind its elements' energies and its competing phases."]}}